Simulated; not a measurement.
{"formula": "Cs2PdI2Br4", "space_group": "I4/mmm", "property": "electric field gradients and quadrupole couplings", "method": {"name": "r²SCAN+rVV10", "program": "dft", "known_error": "In our tests on 74 crystals, 83 quadrupole couplings of various elements lay typically 10% from the measured ones, and within 25% four times in five, though small ones can be far off."}, "notes": ["The gradients are for atoms at rest. Vzz is the tensor's principal value of largest size. A coupling is the size of eQVzz/h, for the isotope's tabulated quadrupole moment Q (Stone, IAEA, INDC(NDS)-0833, 2021).", "Spin–orbit coupling is left out, which can move the gradients at and beside I. In our tests it moved some heavy elements' by next to nothing, and Bi's in Bi₂Se₃ by over half.", "The remaining notes are on the crystal's structure and ground state.", "With spin–orbit coupling a gap in r²SCAN+rVV10 is usually too narrow, so it needn't be nearer the real one than the gap without."], "caution": "The crystal's structure or ground state is in some doubt; see the notes after the results.", "structure": {"cell": {"a": 8.414, "c": 8.889}, "sites": [["Cs", "4d", 0, 0.5, 0.25], ["Pd", "2a", 0, 0, 0], ["I", "4e", 0, 0, 0.3382], ["Br", "8h", 0.2066, 0.2066, 0]], "relaxed_in": "r²SCAN+rVV10", "starting_structure": "a measured one from the Crystallography Open Database"}, "values": {"sites": {"Cs": {"Vzz_1e21_V_per_m2": 3.41, "asymmetry": 0.0, "isotope": "133Cs", "quadrupole_coupling_size_MHz": 0.283, "highest_NQR_line_MHz": 0.061}, "Pd": {"Vzz_1e21_V_per_m2": null}, "I": {"Vzz_1e21_V_per_m2": 120, "asymmetry": 0.0, "isotope": "127I", "quadrupole_coupling_size_MHz": 1990, "highest_NQR_line_MHz": 597}, "Br": {"Vzz_1e21_V_per_m2": 41.1, "asymmetry": 0.02, "Vzz_axis": "at right angles to c (towards a neighbouring Pd)", "isotope": "79Br", "quadrupole_coupling_size_MHz": 307, "highest_NQR_line_MHz": 153}}}, "ground_state": {"method": "r²SCAN+rVV10", "program": "dft", "energy_above_hull_meV_per_atom": 0, "magnetic_order": "none"}, "notes_on_the_results": {"notes": ["In 10²¹ V/m², Vzz comes out as −4.21 (asymmetry 0.00) at Pd. That isn't given as a value, since it's what is left of large parts that cancel, on which our codes have disagreed.", "Among the atoms of Br, Vzz lies along 2 different directions.", "By Löwdin's projections, Br's p orbital along the axis of Vzz holds 1.56 electrons, and the two across it 1.88 each on average. These counts move charge from anions to cations, so they compare only between sites with like neighbours, and to about 0.03 electron. In our tests such counts followed large changes of a gradient, but not always those of about 10%.", "The remaining notes are on the crystal's structure and ground state.", "In our tests on compounds of Rh, Ir, Pd, Pt or Au with oxygen or a halogen, so narrow a gap in r²SCAN+rVV10 was typically 45 to 65% narrower than HSE06's, which may itself be too wide."]}, "run_times": {"this_property": ["r²SCAN+rVV10 single point with electric field gradients (9 atoms, 5×5×5 k-mesh): 21 s on 4 vCPUs (AMD EPYC).", "r²SCAN+rVV10 single point (9 atoms, 5×5×5 k-mesh): 21 s on 4 vCPUs (AMD EPYC).", "Together these used 2.8 vCPU-minutes."]}}